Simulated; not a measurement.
{"formula": "Sc5InSi2", "space_group": "I4/mcm", "property": "magnetic ordering temperature, exchange couplings and magnons", "method": {"name": "r²SCAN linear response, with a classical Monte Carlo", "program": "The DFT code and UppASD 6.0.2"}, "notes": ["The spins are turned slightly, with all the electrons free to relax, and the energy is mapped on E = −Σ J e·e over pairs of unit vectors, so a positive J favours parallel spins.", "The model leaves out anisotropy, which can hold a collinear order against a small gain.", "The Curie–Weiss temperature is much rougher than an ordering temperature, and can have the wrong sign where couplings compete.", "A coupling's neighbours are the number of such pairs that an atom of its first site has, on average.", "An element's sites are numbered as they come in the structure."], "caution": "Some of these results are doubtful; see the notes after them.", "structure": {"cell": {"a": 7.207, "c": 12.987}, "sites": [["Sc", "4c", 0, 0, 0], ["Sc", "16l", 0.1648, 0.6648, 0.1387], ["In", "4a", 0, 0, 0.25], ["Si", "8h", 0.3684, 0.8684, 0]], "relaxed_in": "r²SCAN", "starting_structure": "a calculated one from the Alexandria database"}, "values": {"curie_temperature_K": null, "mean_field_temperature_K": null, "curie_weiss_temperature_K": 19, "model_keeps_the_order": false, "magnon_bandwidth_meV": null, "mean_spins_with_what_they_induce_μB": {"Sc2": 0.21}, "chief_couplings": [{"pair": "Sc2–Sc2", "distance_Å": 3.37, "neighbours": 1, "J_meV": 2.16}, {"pair": "Sc2–Sc2", "distance_Å": 3.37, "neighbours": 1, "J_meV": 0.12}, {"pair": "Sc2–Sc2", "distance_Å": 3.6, "neighbours": 1, "J_meV": -0.27}, {"pair": "Sc2–Sc2", "distance_Å": 3.74, "neighbours": 2, "J_meV": 1.65}, {"pair": "Sc2–Sc2", "distance_Å": 3.81, "neighbours": 4, "J_meV": 0.06}, {"pair": "Sc2–Sc2", "distance_Å": 4.93, "neighbours": 1, "J_meV": 0.46}, {"pair": "Sc2–Sc2", "distance_Å": 5.86, "neighbours": 2, "J_meV": -0.55}, {"pair": "Sc2–Sc2", "distance_Å": 5.86, "neighbours": 2, "J_meV": 0.11}, {"pair": "Sc2–Sc2", "distance_Å": 8.94, "neighbours": 1, "J_meV": 0.44}]}, "ground_state": {"method": "r²SCAN", "program": "dft", "energy_above_hull_meV_per_atom": 22, "magnetic_order": "ferromagnetic", "kind_of_order_is_decided_in_this_method": false}, "notes_on_the_results": {"notes": ["No d or f shell in it has a moment of over 0.25 μB, so the model takes the atoms with the largest moments for its spins. Such moments needn't act as rigid spins, so its temperatures may be far off.", "In this calculation it is a metal.", "All of one atom's couplings add up to: Sc2 +4.89 meV. The model fades them out between 12 and 24 Å, and each sum is of the faded ones, though the chief couplings are given whole.", "Cooled in UppASD, the model ends in a spiral with a period of about 19 Å, 0.93 meV per spin below this order. That gain is 27.6% of the cooled state's energy. In that state the Sc2–Sc2 pairs at 3.37 Å that are parallel in this order have a mean cosine of +0.64, and the Sc2–Sc2 pairs at 5.86 Å that are parallel in this order have a mean cosine of +0.38.", "In a classical Monte Carlo (UppASD) the cooled state orders at 11 K, against 26 K in mean field. Since that state isn't the collinear order that was calculated, neither of its temperatures is given as a value. Couplings from small turns may not hold so far from the calculated order, so they suggest only that turning some spins would lower it. Moments this small change their size as they turn, which the model leaves out, so the temperatures may be wrong by a factor of two or more.", "The response is on a k-mesh of 245 points, with a smearing of 0.1 eV.", "A metal's distant couplings converge slowly. In our test on 142 metals of up to 16 atoms, by the force theorem, a k-mesh 1.5 times as fine, with the couplings faded out by 36 Å, changed the mean-field temperature by a median 1%. It changed those stiffnesses and magnon speeds that we would give as values by a median 3%, and one in ten by over 14%, and it reversed the order's stability against small turns in 9 of the metals.", "The remaining notes are on the crystal's structure and ground state.", "The magnetic order is undecided, since the lowest states are too close to rank with confidence. DFT often gives a metal weak moments that the real one lacks, so this one's may not be real."]}, "run_times": {"this_property": ["r²SCAN single point (16 atoms, 75 k-points, spin-polarised, light settings): 27 s on 4 vCPUs (AMD EPYC).", "r²SCAN single point with exchange couplings (16 atoms, 245 k-points, spin-polarised): 65 min on 16 vCPUs (Intel Xeon).", "UppASD, classical Heisenberg Monte Carlo temperature scan with the model's ground state (8 spins and 5,456 couplings per cell, supercells of some thousands of spins): 4.8 min on 4 vCPUs (AMD EPYC).", "Together these used 18 vCPU-hours."]}}